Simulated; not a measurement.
{"formula": "Sr2TaWO6", "space_group": "Fm-3m", "property": "a calculation that gave no result", "of": {"calculation": "magnetocrystalline anisotropy", "settings": {"functional": "r2SCAN", "self-consistent": false}}, "method": {"name": "magnetocrystalline anisotropy, for the crystal as relaxed in r²SCAN+U (U = 3 eV on W)", "program": "dft"}, "notes": ["The remaining notes are on the crystal's structure and ground state.", "The gap in r²SCAN+U may be too narrow, but a U on Mo or W can also open a gap in a crystal that is really a metal.", "The magnetic orders were compared without spin–orbit coupling, which is strong on W, and can change which is lowest.", "r²SCAN+U can choose the wrong magnetic order, or give one to a crystal that really has none."], "caution": "The crystal's structure or ground state is in some doubt; see the notes after the results.", "structure": {"cell": {"a": 8.1}, "sites": [["Sr", "8c", 0.25, 0.25, 0.25], ["W", "4a", 0, 0, 0], ["Ta", "4b", 0.5, 0.5, 0.5], ["O", "24e", 0.2564, 0, 0]], "relaxed_in": "r²SCAN+U (U = 3 eV on W)", "starting_structure": "a guess, made by putting other elements into a known structure and scaling its cell"}, "ground_state": {"method": "r²SCAN+U", "program": "dft", "energy_above_hull_meV_per_atom": 74, "magnetic_order": "antiferromagnetic"}, "notes_on_the_results": {"notes": ["The anisotropy is not settled, since r²SCAN loses the gap that the crystal has in its ground state; and since the spins' response to spin–orbit coupling could not be solved in second variation. The finest k-mesh has 245 points, with a smearing of 0.1 eV.", "The remaining notes are on the crystal's structure and ground state.", "The lowest calculated mixture of competing phases rests on the fitted energy of W, with which that metal's compounds are usually off by 0.1 eV for each of its atoms, and seldom by over 0.3. Alloys and other metal-rich compounds of W are left out in r²SCAN+U, and one of them might lower the mixture."]}, "run_times": {"this_calculation": ["r²SCAN single point with force-theorem magnetic anisotropy, stopped by an error (20 atoms, 32 k-points, spin-polarised): 29 s on 16 vCPUs (Intel Xeon).", "r²SCAN single point (20 atoms, 32 k-points, spin-polarised): 54 s on 4 vCPUs (Intel Xeon).", "r²SCAN single point (20 atoms, 245 k-points, spin-polarised): 35 s on 16 vCPUs (Intel Xeon).", "pymatgen, Ewald sums of magnetic dipoles: 1 s on 4 vCPUs (Intel Xeon).", "Together these used 21 vCPU-minutes."]}}